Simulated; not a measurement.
{"formula": "C7H5N3O", "space_group": "P2_1/c", "property": "relaxed structure and formation energy", "method": {"name": "r²SCAN+rVV10", "program": "dft", "known_error": "On molecular and organic crystals with hydrogen in our tests, none with a Hubbard U, it put 14 formation energies 0.1 eV per atom below their measured enthalpies, and made volumes 5% too small, on average. Its competing phases and elements may have used any of our builds. Put on one zero, their energies agreed within 0.13 meV per atom in nine of ten, but about one magnetic run in fifty ended in another state."}, "notes": ["The hull is built from a list of measured and predicted phases of these elements, in the same method. Most of those were relaxed by a learned potential and then loosely by DFT, which in a few left the potential's cell as it was.", "The formation energy leaves out zero-point energy, which matters with so much hydrogen.", "The cohesive energy is relative to free atoms, and not to free molecules.", "An organic compound can lie far above the hull and still keep, since its bonds change only over high barriers.", "The groups are judged by their atoms' distances, and leave out bonds to metals.", "A label such as C1 counts that element's sites, in the structure's order.", "The formation energy is relative to graphite, H₂ molecules, O₂ molecules and N₂ molecules.", "Our list of phases has no other structure of this formula, so none was compared.", "In a crystal of molecules, the gap in r²SCAN+rVV10 was typically 35 to 45% narrower than by G₀W₀ in our tests."], "structure": {"cell": {"a": 3.636, "b": 16.937, "c": 10.485, "beta": 95.47}, "sites": [["C", "4e", 0.0217, 0.1889, 0.1369], ["C", "4e", 0.0559, 0.0578, 0.194], ["C", "4e", 0.1305, 0.1471, 0.6854], ["C", "4e", 0.2164, 0.2124, 0.2514], ["C", "4e", 0.257, 0.0757, 0.3099], ["C", "4e", 0.2876, 0.2036, 0.7762], ["C", "4e", 0.3371, 0.1537, 0.3395], ["H", "4e", 0.02, 0.4975, 0.3312], ["H", "4e", 0.0771, 0.7316, 0.4354], ["H", "4e", 0.3431, 0.0287, 0.3761], ["H", "4e", 0.3001, 0.6008, 0.5195], ["H", "4e", 0.4911, 0.1689, 0.4296], ["O", "4e", 0.4651, 0.604, 0.6067], ["N", "4e", -0.0063, 0.1035, 0.6103], ["N", "4e", 0.0579, 0.6135, 0.3909], ["N", "4e", 0.4866, 0.1822, 0.8795]], "relaxed_in": "r²SCAN+rVV10", "before_relaxation": {"source": "a measured one from the Crystallography Open Database", "space_group": "P2_1/c", "cell": {"a": 3.781, "b": 17.026, "c": 10.941, "beta": 97.51}, "sites": [["C", "4e", 0.0301, 0.1871, 0.142], ["C", "4e", 0.0511, 0.058, 0.1921], ["C", "4e", 0.1589, 0.1504, 0.6887], ["C", "4e", 0.2213, 0.209, 0.2518], ["C", "4e", 0.2469, 0.0742, 0.3053], ["C", "4e", 0.2976, 0.2082, 0.7767], ["C", "4e", 0.3334, 0.1504, 0.3349], ["H", "4e", 0.0044, 0.5058, 0.3274], ["H", "4e", 0.0421, 0.7265, 0.4147], ["H", "4e", 0.3184, 0.0339, 0.3604], ["H", "4e", 0.3234, 0.5992, 0.5456], ["H", "4e", 0.4663, 0.1625, 0.4101], ["O", "4e", 0.4623, 0.6086, 0.6079], ["N", "4e", 0.0382, 0.1064, 0.6147], ["N", "4e", 0.0607, 0.6126, 0.3895], ["N", "4e", 0.4924, 0.1886, 0.8794]]}}, "values": {"formation_energy_eV_per_atom": 0.06, "energy_above_hull_meV_per_atom": 383, "cohesive_energy_eV_per_atom": 5.12, "band_gap_eV": 2.65, "gap_is_direct": true, "least_direct_gap_eV": 2.65, "density_g_per_cm3": 1.52, "volume_Å3_per_atom": 10.04, "magnetic_order": "none", "covalent_groups_of_non_metals_per_formula_unit": {"C7H5N3O": 1}, "dimensions_of_bonding": 0, "is_polar": false, "nearest_neighbours_Å": {"H–O": 1.05, "C–H": 1.08, "C–N": 1.16, "C–C": 1.38}, "neighbours": {"C1 and C2": "1 H at 1.08 Å, 1 N at 1.33 to 1.34 Å and 1 C at 1.39 Å (N–C–C 122 to 123°)", "C3": "1 N at 1.16 Å and 1 C at 1.43 Å (N–C–C 177°)", "C4": "3 C (1 at 1.39, 1 at 1.40 and 1 at 1.47 Å)", "C5 and C7": "1 H at 1.08 Å and 2 C at 1.38 to 1.40 Å (C–C–C 119°)", "C6": "1 N at 1.30 Å and 2 C at 1.43 and 1.47 Å", "H1, H2, H3 and H5": "1 C at 1.08 Å", "H4": "1 O at 1.05 Å, facing 1 N at 1.55 Å (O–H···N 169°)", "O": "1 H at 1.05 Å and 1 N at 1.34 Å", "N1": "1 C at 1.16 Å", "N2": "2 C at 1.33 and 1.34 Å (119° apart)", "N3": "1 C at 1.30 Å and 1 O at 1.34 Å (C–N–O 115°)"}, "lowest_mixture_of_other_formulas": [{"formula": "NH4CH2O2N", "space_group": "Ibam", "share_of_atoms": 0.344, "formation_energy_eV_per_atom": -0.731, "structure_is_from": "the Materials Project"}, {"formula": "C", "share_of_atoms": 0.344}, {"formula": "C3H6N6", "space_group": "P2_1/c", "share_of_atoms": 0.312, "formation_energy_eV_per_atom": -0.23}], "energy_above_that_mixture_meV_per_atom": 383}, "measured": ["Measured at an unlisted temperature: a = 3.781 Å, b = 17.026 Å, c = 10.941 Å and β = 97.51° (Marcano et al., Crystal Growth & Design, 2012; COD 4506170). The relaxed volume is 8.0% smaller. In the measured cell, the relaxed fractional coordinates put every atom but H within 0.18 Å of its measured place, and every H within 0.29 Å. A measured place of H is often rough, above all where it was found with X-rays, which hardly see H and put it too near the atom that it is bonded to."], "notes_on_the_results": {"notes": ["DFT reaches this structure both by itself and after a learned potential has taken the relaxation's first steps. No distortion of lower symmetry was looked for, except any that an order of spins or orbitals brings, so the crystal may be unstable against one.", "Its volume ends 8% smaller than in the measured structure from which it began. The calculation leaves out thermal and zero-point expansion.", "The strongest bonds, judged by their lengths, form separate C₇H₅ON₃ groups, and the shortest contact between those is H–N at 1.55 Å. Between atoms other than H it is O–N at 2.59 Å.", "No moments survive from a start with parallel spins.", "The band gap is direct, at Γ."]}, "run_times": {"relaxation_and_ground_state": ["The learned potential PET-MAD, first guess at the structure, which DFT may not use (64 atoms): 35 s on 4 vCPUs (AMD EPYC).", "r²SCAN+rVV10 single point, 2 runs (64 atoms, 12 k-points, spin-polarised): 17 to 34 s each on 16 vCPUs (Intel Xeon).", "r²SCAN+rVV10 relaxation, 5 runs (64 atoms): from 20 s (10 k-points, 7 steps) to 60 s (12 k-points, 16 steps) on 16 vCPUs (Intel Xeon), summing to 3.3 min.", "r²SCAN+rVV10 single point with band energies, 2 runs (64 atoms, 16 k-points): 20 s (bands at 5 k-points) and 23 s (bands at 54 k-points) on 16 vCPUs (Intel Xeon).", "Together these used 80 vCPU-minutes."]}}